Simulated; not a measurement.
{"formula": "Cu2CdSnSe4", "space_group": "I-42m", "property": "band gap", "method": {"name": "HSE06, without phonons or spin–orbit coupling, but for the values that name the coupling", "program": "dft", "known_error": "In our tests on 80 compounds of Cu or Ag, HSE06 missed the measured gap by 0.35 eV on average, and was usually too narrow."}, "notes": ["The change that spin–orbit coupling makes to the gap is from HSE06 made self-consistent with it.", "The remaining notes are on the crystal's structure and ground state.", "r²SCAN puts Cu's and Ag's filled d levels too high, so such a compound's gap is typically 0.6 to 1.1 eV too narrow, and can close."], "structure": {"cell": {"a": 5.853, "c": 11.466}, "sites": [["Cu", "4d", 0, 0.5, 0.25], ["Cd", "2a", 0, 0, 0], ["Sn", "2b", 0, 0, 0.5], ["Se", "8i", 0.2441, 0.2441, 0.3595]], "relaxed_in": "r²SCAN", "starting_structure": "a measured one from the Crystallography Open Database"}, "values": {"band_gap_eV": 0.61, "gap_type": "direct", "valence_top_at": "Γ", "conduction_bottom_at": "Γ", "least_direct_gap_eV": 0.61, "band_gap_with_spin_orbit_eV": 0.54, "least_direct_gap_with_spin_orbit_eV": 0.54}, "measured": ["The measured band gap is 0.96 eV, at an unstated temperature, taken here to be of the form with space group I-42m (quoted by Sarmadian et al., arXiv:1605.05842, 2016).", "A measured gap includes the effects of vibrations and of spin–orbit coupling, which usually narrow it, and an optical one is lower again by the exciton's binding. Where the gap is indirect, a value that isn't said to be direct or indirect may be the lowest direct gap.", "Measured: band gap 0.9 eV (stannite, 298 K).", "Measured: band gap 0.96 eV (tetragonal).", "Measured: band gap 0.89 eV.", "Measured: band gap 0.94 eV (stannite, 300 K, direct, average or recommended value).", "Measured: band gap 0.94 eV (stannite, direct)."], "ground_state": {"method": "r²SCAN", "program": "dft", "energy_above_hull_meV_per_atom": 7, "band_gap_eV": 0.0, "band_gap_with_spin_orbit_eV": 0.0, "magnetic_order": "none"}, "notes_on_the_results": {"notes": ["The structure was relaxed as a metal's, since r²SCAN leaves it no gap."]}, "run_times": {"this_property": ["HSE06 single point with band energies, 2 runs (8 atoms, 75 k-points): 41 s (bands at 3 k-points) and 52 s (bands at 2 k-points) on 16 vCPUs.", "HSE06 single point (8 atoms, 75 k-points): 43 s on 16 vCPUs (Intel Xeon).", "HSE06+SOC single point with band energies, 2 runs (8 atoms, 75 k-points): 1.8 min (bands at 1 k-point) and 5.7 min (bands at 3 k-points) on 32 vCPUs.", "Together these used 4.6 vCPU-hours."]}}